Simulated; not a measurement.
{"formula": "AgBrCl6", "space_group": "P-1", "property": "relaxed structure and formation energy", "method": {"name": "r²SCAN+rVV10", "program": "dft"}, "notes": ["The hull is built from a list of measured and predicted phases of these elements, in the same method. Most of those were relaxed by a learned potential and then loosely by DFT, which in a few left the potential's cell as it was.", "In our tests the cohesive energies of 22 transition metals missed by 0.4 eV per atom on average, and a compound carries its elements' errors in proportion.", "A label such as Cl1 counts that element's sites, in the structure's order.", "The formation energy is relative to fcc Ag, solid Br₂ and Cl₂ molecules.", "Our list of phases has no other structure of this formula, so none was compared.", "r²SCAN+rVV10 puts Cu's and Ag's filled d levels too high, so such a compound's gap is typically 1 to 2 eV too narrow, and can close."], "caution": "Some of these results are doubtful; see the notes after them.", "structure": {"cell": {"a": 3.949, "b": 7.937, "c": 6.817, "alpha": 100.22, "beta": 86.48, "gamma": 75.19}, "sites": [["Ag", "1a", 0, 0, 0], ["Br", "1c", 0, 0.5, 0], ["Cl", "2i", 0.0451, 0.8856, 0.556], ["Cl", "2i", 0.3923, 0.1943, 0.9157], ["Cl", "2i", 0.2483, 0.5554, 0.7002]], "relaxed_in": "r²SCAN+rVV10", "before_relaxation": {"source": "a calculated one from the Alexandria database", "space_group": "P-1", "cell": {"a": 5.541, "b": 7.671, "c": 7.686, "alpha": 88.61, "beta": 71.35, "gamma": 70.92}, "sites": [["Ag", "1a", 0, 0, 0], ["Br", "1c", 0, 0.5, 0], ["Cl", "2i", 0.0726, 0.9006, 0.5781], ["Cl", "2i", 0.301, 0.1886, 0.8699], ["Cl", "2i", 0.3273, 0.6292, 0.8136]]}}, "values": {"formation_energy_eV_per_atom": -0.242, "energy_above_hull_meV_per_atom": 85, "cohesive_energy_eV_per_atom": 1.81, "band_gap_eV": 0.73, "gap_is_direct": false, "least_direct_gap_eV": 0.91, "density_g_per_cm3": 3.29, "volume_Å3_per_atom": 25.25, "magnetic_order": "none", "dimensions_of_bonding": 3, "is_polar": false, "nearest_neighbours_Å": {"Cl–Cl": 2.05, "Br–Cl": 2.37, "Ag–Cl": 2.56}, "neighbours": {"Ag": "6 Cl (2 at 2.56, 2 at 2.66 and 2 at 2.98 Å) [AgCl₆ octahedron, uneven bonds, angles 78 to 102°]", "Br": "4 Cl (2 at 2.37 and 2 at 2.47 Å) [BrCl₄ square]", "Cl1": "1 Cl at 2.05 Å and 1 Ag at 2.98 Å (Cl–Cl–Ag 106°)", "Cl2": "1 Br at 2.47 Å and 2 Ag at 2.56 and 2.66 Å", "Cl3": "1 Br at 2.37 Å"}, "shortest_distances_of_other_pairs_Å": {"Ag–Ag": 3.95}, "lowest_mixture_of_other_formulas": [{"formula": "Cl2", "space_group": "Cmce", "share_of_atoms": 0.417, "formation_energy_eV_per_atom": -0.207, "structure_is_from": "the Materials Project"}, {"formula": "Ag3Cl5", "space_group": "C2/m", "share_of_atoms": 0.333, "formation_energy_eV_per_atom": -0.621, "structure_is_by_analogy": true}, {"formula": "BrCl", "space_group": "Cmcm", "share_of_atoms": 0.25, "formation_energy_eV_per_atom": -0.132, "structure_is_from": "the Materials Project"}], "energy_above_that_mixture_meV_per_atom": 85}, "notes_on_the_results": {"notes": ["DFT reaches this structure both by itself and after a learned potential has taken the relaxation's first steps. No distortion of lower symmetry was looked for, except any that an order of spins or orbitals brings, so the crystal may be unstable against one.", "The crystal's relaxation moved far from the starting structure.", "Through its 6 Cl, Ag shares edges with 2 Ag, and corners with 4 Br. Through its 4 Cl, Br shares corners with 4 Ag.", "The crystal's strongest bonds, judged by their lengths, formed chains before its relaxation, and now form a three-dimensional network. A bond that joins them, Ag–Cl, has shortened from 4.10 to 2.66 Å.", "No lower state came from starting with parallel or opposed spins.", "The band gap is indirect, from the zone-boundary point k = (0, 0.5, 0) to the zone-boundary point k = (0.5, 0, 0). The least direct gap lies at the zone-boundary point k = (0.5, 0, 0). Here k is in the reciprocal axes of the conventional cell."], "on_the_method": {"known_error": "On compounds with a large volume per atom in our tests, it missed measured formation enthalpies by 0.06 eV per atom and volumes by 1.7% on average. Its competing phases and elements may have used any of our builds. Put on one zero, their energies agreed within 0.13 meV per atom in nine of ten, but about one magnetic run in fifty ended in another state."}}, "run_times": {"relaxation_and_ground_state": ["The learned potential PET-MAD, first guess at the structure, which DFT may not use (8 atoms): 14 s on 4 vCPUs (AMD EPYC).", "r²SCAN+rVV10 single point, 4 runs (8 atoms): from 12 s (45 k-points, spin-polarised) to 14 s (72 k-points, light settings) on 4 vCPUs (Intel Xeon), summing to 52 s.", "r²SCAN+rVV10 single point, 3 runs: from 4 s (16 atoms, 36 k-points, spin-polarised, light settings) to 11 s (8 atoms, 240 k-points) on 16 vCPUs, summing to 24 s.", "r²SCAN+rVV10 relaxation, 5 runs (8 atoms): from 6 s (32 k-points, 11 steps) to 26 s (45 k-points, 13 steps) on 16 vCPUs, summing to 57 s.", "r²SCAN+rVV10 single point with band energies, 2 runs (8 atoms, 128 k-points): 7 s (bands at 22 k-points) and 12 s (bands at 292 k-points) on 16 vCPUs (Intel Xeon).", "Together these used 31 vCPU-minutes."]}}